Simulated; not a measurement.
{"formula": "Tl2GeBrCl3", "space_group": "I4mm", "property": "orbital make-up of the electronic states", "method": {"name": "r²SCAN+rVV10, with Löwdin's projections of the states", "program": "our DFT code", "known_error": "In our tests on 61 crystals, our DFT code and VASP agreed within 0.05 eV on a centre and 1 point on a share nine times in ten, but another choice of orbitals often changes a share by 10 to 60% of itself, and typically moves a centre by 0.1 eV, or by 0.3 for an early metal's d and 0.7 for a metal's p."}, "notes": ["Our DFT code projects the states on free atoms' orbitals, made orthogonal by Löwdin's method, and our own script averages over energy, so counts and shares are approximate.", "A shell's centre is the mean energy of the middle 80% of its filled states, over all its element's atoms, and its marks are the means around their 10% and 90% points. Its count includes its share of the bonds, so a formally empty shell has one too.", "Energies are from the valence-band top, and states are counted down to −17 eV. A shell may have gaps between its marks, so its centre is a mean and needn't be a level. Weight in a distant band can pull a mark far out, and the centre too.", "The shares of the highest filled and the lowest empty state are means over any states that are degenerate with them. Those within 0.3 eV can differ, since a flatter band nearby can outweigh that state.", "The rest of the states lies in shells that aren't named, such as most elements' outer s, or in no orbital, as between the atoms.", "These states are calculated without spin–orbit coupling, which would split Br 4p and Tl 6p.", "The remaining notes are on the crystal's structure and ground state.", "Without spin–orbit coupling, the gap in r²SCAN+rVV10 of a halide of Tl or Pb is typically about 10% too narrow."], "values": {"filled_shells": {"Tl 6s": {"electrons_per_atom": 2.0, "centre_eV": -5.14, "lower_mark_eV": -6.3, "upper_mark_eV": -2.5}, "Tl 6p": {"electrons_per_atom": 0.7, "centre_eV": null, "lower_mark_eV": null, "upper_mark_eV": -2.5}, "Ge 4s": {"electrons_per_atom": 1.9, "centre_eV": -6.84, "lower_mark_eV": -10.9, "upper_mark_eV": -1.2}, "Ge 4p": {"electrons_per_atom": 1.6, "centre_eV": null, "lower_mark_eV": null, "upper_mark_eV": -2.8}, "Br 4p": {"electrons_per_atom": 5.4, "centre_eV": -2.86, "lower_mark_eV": -4.7, "upper_mark_eV": -2.1}, "Cl 3p": {"electrons_per_atom": 5.4, "centre_eV": -3.99, "lower_mark_eV": -6.4, "upper_mark_eV": -2.7}}, "shares_within_0.3_eV_of_the_valence_band_top_percent": {"Cl 3p": 46, "Ge 4s": 37, "Br 4p": 6, "Ge 4p": 5, "Tl 6p": 3, "Tl 6s": 1, "the rest": 2}, "shares_within_0.3_eV_of_the_conduction_band_bottom_percent": {"Ge 4p": 79, "Cl 3p": 4, "Br 4p": 1, "Tl 6p": 1, "the rest": 15}, "shares_of_the_highest_filled_state_percent": {"Cl 3p": 50, "Ge 4s": 39, "Br 4p": 6, "Tl 6p": 2, "Tl 6s": 1, "the rest": 1}, "shares_of_the_lowest_empty_state_percent": {"Ge 4p": 83, "Cl 3p": 1, "Tl 6p": 1, "the rest": 14}}, "structure": {"cell": {"a": 5.12, "c": 16.166}, "sites": [["Tl", "2a", 0, 0, 0], ["Tl", "2a", 0, 0, 0.2796], ["Ge", "2a", 0, 0, 0.6293], ["Br", "2a", 0, 0, 0.8079], ["Cl", "2a", 0, 0, 0.4719], ["Cl", "4b", 0, 0.5, 0.1338]], "relaxed_in": "r²SCAN+rVV10", "starting_structure": "a calculated one from the Open Quantum Materials Database"}, "ground_state": {"method": "r²SCAN+rVV10", "program": "our DFT code", "energy_above_hull_meV_per_atom": 55, "magnetic_order": "none"}, "notes_on_the_results": {"notes": ["Part of Tl 6p lies far down, among the s bands, which pull its lower mark down to −16.1 eV, and can pull its centre too, which comes out at −5.84 eV, so neither is given as a value.", "Part of Ge 4p lies far down, among the s bands, which pull its lower mark down to −16.4 eV, and can pull its centre too, which comes out at −6.79 eV, so neither is given as a value."]}, "run_times": {"this_property": ["Our DFT code, r²SCAN+rVV10 single point with density of states (7 atoms, 5×5×5 k-mesh, 12×12×12 k-mesh for the density of states): 31 s on 16 vCPUs (Intel Xeon)."]}}